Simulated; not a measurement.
{"material": "Pt₂Si on O-terminated diamond(110)", "family": "contacts to diamond", "design": {"semiconductor": "diamond", "face": "(110)", "contact": "Pt2Si", "termination": "O"}, "name": "Pt₂Si on O-terminated diamond(110)", "semiconductor": "diamond", "semiconductor_face": "(110)", "contact": "Pt2Si", "contact_structure": "ThH₂ type", "contact_space_group": "I4/mmm", "spin": "none, so any magnetic order is left out", "terminating_element": "O", "segregated_element": null, "method": "Periodic cells of alternating semiconductor and contact, each with two interfaces and its own orientation of the contact, which takes the strain. The learned potential PET-MAD chose each cell's endings and arrangement. Our DFT code then relaxed all but the semiconductor's middle in r²SCAN (PAW, 480 eV). A barrier joins r²SCAN's Fermi level to the bulk's HSE06 band edges through the electrostatic potential in that middle, with spin–orbit coupling in the valence edge. It and the interface energy are means of the cell's two interfaces. The interface energy is against the bulk semiconductor and the strained contact, whose strain energy is the learned potential's, at the chemical potentials given, which are in the middle of any range that is left free, and against the pure element for any added atoms. That with no reservoir has each cell at the potentials that favour it least, of those that the two crystals allow. A relaxation has settled once its forces are under 0.12 eV/Å and the next step promises under 0.03 eV, or once they are under 0.35 eV/Å and two steps have gained under 0.03 eV.", "check_against_measurements": {"summary": "This method failed its comparison with measurements on such contacts. Against published hole barriers of 38 contacts on bare or terminated diamond, it was 0.62 eV off (root mean square), and 0.31 eV too high on average. The difference between two contacts or terminations was 0.66 eV off, which ties with the 0.67 eV of predicting none. Compounds and interface energies are unchecked. That comparison came before terminated faces were made to keep their order, and a rerun of most of those cases was no better. The calculated gap is 5.30 eV, against a measured 5.47 (as quoted by Baumann and Nemanich, Journal of Applied Physics 83, 2072, 1998). So these values are this method's, and aren't known to be a real contact's.", "properties": {}}, "notes": ["with one cell, the barrier is that of the arrangement found, and another search could give a different one", "every interface is clean and at 0 K; the search lets the outer 3 to 4 Å of each crystal mix, which for a reactive metal can take up most or all of the contact, as that may be only 11 Å thick", "the search is short and can miss the lowest arrangement, and the barriers have no image lowering or band bending", "the k-mesh is shifted to leave out the zone's centre, so states at a band's very edge aren't sampled; a negative barrier means that the Fermi level lies in the band, and its size is rough", "VASP supplied the band edges' small steps from the k-mesh to the true extrema, and the spin–orbit shift", "each face has one terminating atom for each of its outer atoms, and the search favoured arrangements that keep that layer on it under the contact"], "caution": "Some of these results are doubtful; see the notes after them.", "electron_barrier_eV": 3.48, "hole_barrier_eV": 1.82, "hse06_band_gap_eV": 5.3, "interface_energy_J_per_m2": 0.75, "interface_energy_with_no_reservoir_J_per_m2": 1.1, "values_are": "means over the cells", "cells_without_a_result": 0, "barrier_standard_error_eV": 0.52, "barrier_standard_error_is": "from the 0.52 eV by which such a contact's cells usually scatter", "chemical_potentials_against_the_elements_eV": {"C": 0.0, "Pt": -0.58, "Si": -1.16}, "cells": [{"contact_face": "(211)", "contact_strains_percent": [4.3, -5.9], "area_angstrom2": 53.8, "formula": "C156O24Pt28Si16", "electron_barrier_eV": 3.48, "hole_barrier_eV": 1.82, "interface_energy_J_per_m2": 0.75, "rough_electron_barriers_at_the_semiconductors_upper_and_lower_faces_from_the_field_in_its_middle_eV": [3.1, 3.86], "k_mesh": [4, 4, 1], "largest_force_eV_per_angstrom": 0.203, "relaxation_settled": true, "thickest_mixed_layer_angstrom": 0.0, "contact_atoms": 44, "contact_atoms_over_3.6_angstrom_from_the_semiconductors": 39, "structure_from_the_learned_potential": {"lattice_angstrom": [[0.0, 7.121, 0.0], [-7.553, -3.561, 0.0], [-0.6, 1.357, 32.824]], "species": ["Pt", "Pt", "Pt", "Pt", "Si", "Si", "Pt", "Pt", "Pt", "Pt", "Si", "Si", "O", "O", "O", "O", "O", "O", "O", "O", "O", "O", "O", "O", "C", "C", "C", "C", "C", "C", "C", "C", "C", "C", "C", "C", "C", "C", "C", "C", "C", "C", "C", "C", "C", "C", "C", "C", "C", "C", "C", "C", "C", "C", "C", "C", "C", "C", "C", "C", "C", "C", "C", "C", "C", "C", "C", "C", "C", "C", "C", "C", "C", "C", "C", "C", "C", "C", "C", "C", "C", "C", "C", "C", "C", "C", "C", "C", "C", "C", "C", "C", "C", "C", "C", "C", "C", "C", "C", "C", "C", "C", "C", "C", "C", "C", "C", "C", "C", "C", "C", "C", "C", "C", "C", "C", "C", "C", "C", "C", "C", "C", "C", "C", "C", "C", "C", "C", "C", "C", "C", "C", "C", "C", "C", "C", "C", "C", "C", "C", "C", "C", "C", "C", "C", "C", "C", "C", "C", "C", "C", "C", "C", "C", "C", "C", "C", "C", "C", "C", "C", "C", "C", "C", "C", "C", "C", "C", "C", "C", "C", "C", "C", "C", "C", "C", "C", "C", "C", "C", "O", "O", "O", "O", "O", "O", "O", "O", "O", "O", "O", "O", "Si", "Si", "Si", "Pt", "Si", "Pt", "Pt", "Pt", "Pt", "Pt", "Pt", "Pt", "Si", "Si", "Pt", "Pt", "Pt", "Pt", "Si", "Si", "Pt", "Pt", "Pt", "Pt", "Si", "Si", "Pt", "Pt", "Pt", "Pt", "Si", "Si"], "cartesian_positions_angstrom": [[-5.793, 0.947, -13.098], [-2.064, 2.617, -12.661], [-4.596, 3.402, -11.918], [-0.724, 5.173, -12.337], [0.209, 3.061, -11.578], [-3.977, 1.242, -11.393], [-4.762, -1.085, -11.232], [-2.042, 0.077, -11.22], [-7.062, -2.828, -11.23], [-6.212, 1.295, -10.481], [-1.31, 0.128, -9.046], [-4.944, -1.549, -9.046], [-0.07, 6.558, -8.263], [-6.324, -2.078, -8.293], [-5.931, 1.646, -8.3], [-2.534, -0.575, -8.234], [-2.846, 2.858, -8.247], [-1.121, 1.516, -8.27], [-5.268, 2.982, -8.186], [-3.53, 1.535, -8.208], [-4.9, -0.218, -8.034], [-3.921, 4.709, -8.065], [-1.242, 4.389, -7.962], [-0.022, 3.628, -7.951], [-0.024, 6.145, -6.961], [-6.311, -1.672, -6.956], [-2.496, -1.006, -6.933], [-1.234, 1.859, -6.955], [-6.278, 1.8, -6.86], [-2.544, 2.648, -6.857], [-5.045, 2.646, -6.828], [-3.796, 5.327, -6.844], [-5.014, -0.862, -6.833], [-3.769, 1.799, -6.828], [-1.236, 5.249, -6.822], [-0.021, 2.748, -6.827], [-0.002, -0.005, -5.718], [-6.312, -2.67, -5.718], [-1.242, 0.876, -5.722], [-2.497, -0.012, -5.707], [-5.039, 3.598, -5.67], [-3.766, 0.847, -5.669], [-2.522, 3.579, -5.651], [-6.294, 0.855, -5.657], [-3.778, 4.441, -5.636], [-5.03, 0.006, -5.628], [-1.259, 4.433, -5.593], [-0.004, 3.562, -5.594], [-0.001, 6.233, -4.414], [-1.256, 1.766, -4.422], [-2.517, 2.655, -4.406], [-6.3, -1.785, -4.416], [-2.512, -0.887, -4.411], [-5.044, 2.674, -4.407], [-6.294, 1.786, -4.412], [-3.774, 1.776, -4.41], [-3.776, -1.775, -4.396], [-5.038, -0.894, -4.391], [-1.263, 5.343, -4.383], [-7.55, -0.901, -4.38], [0.0, 0.0, -3.147], [-1.259, 4.451, -3.147], [0.0, 3.561, -3.147], [-1.259, 0.89, -3.147], [-5.036, 3.561, -3.147], [-6.294, 0.89, -3.147], [-5.036, 0.0, -3.147], [-6.294, -2.67, -3.147], [-2.518, 3.561, -3.147], [-3.777, 0.89, -3.147], [-2.518, 0.0, -3.147], [-3.777, 4.451, -3.147], [-6.294, -1.78, -1.888], [0.0, 6.231, -1.888], [-6.294, 1.78, -1.888], [0.0, 2.67, -1.888], [-3.777, -1.78, -1.888], [-5.036, 2.67, -1.888], [-3.777, 1.78, -1.888], [-5.036, -0.89, -1.888], [-1.259, 5.341, -1.888], [-2.518, 2.67, -1.888], [-1.259, 1.78, -1.888], [-2.518, -0.89, -1.888], [-5.036, 0.0, -0.629], [-6.294, -2.67, -0.629], [-5.036, 3.561, -0.629], [-6.294, 0.89, -0.629], [-2.518, 0.0, -0.629], [-3.777, 4.451, -0.629], [-2.518, 3.561, -0.629], [-3.777, 0.89, -0.629], [0.0, 0.0, -0.629], [-1.259, 4.451, -0.629], [0.0, 3.561, -0.629], [-1.259, 0.89, -0.629], [-3.777, 1.78, 0.629], [-5.036, -0.89, 0.629], [-3.777, -1.78, 0.629], [-5.036, 2.67, 0.629], [-1.259, 1.78, 0.629], [-2.518, -0.89, 0.629], [-1.259, 5.341, 0.629], [-2.518, 2.67, 0.629], [-6.294, -1.78, 0.629], [-7.553, 2.67, 0.629], [-6.294, 1.78, 0.629], [-7.553, -0.89, 0.629], [-2.518, 3.561, 1.888], [-3.777, 0.89, 1.888], [-2.518, 0.0, 1.888], [-3.777, 4.451, 1.888], [0.0, 3.561, 1.888], [-1.259, 0.89, 1.888], [0.0, 0.0, 1.888], [-1.259, 4.451, 1.888], [-5.036, 0.0, 1.888], [-6.294, -2.67, 1.888], [-5.036, 3.561, 1.888], [-6.294, 0.89, 1.888], [-1.259, 5.341, 3.147], [-2.518, 2.67, 3.147], [-1.259, 1.78, 3.147], [-2.518, -0.89, 3.147], [-6.294, 1.78, 3.147], [-7.553, -0.89, 3.147], [-6.294, -1.78, 3.147], [-7.553, 2.67, 3.147], [-3.777, 1.78, 3.147], [-5.036, -0.89, 3.147], [-3.777, -1.78, 3.147], [-5.036, 2.67, 3.147], [-5.035, 3.56, 4.375], [-3.777, 4.461, 4.397], [-6.3, -2.665, 4.389], [-7.554, -3.556, 4.389], [-2.522, 0.002, 4.416], [-6.304, 0.88, 4.41], [-1.263, 0.89, 4.404], [-2.523, 3.565, 4.404], [-0.015, 3.57, 4.404], [-1.267, 4.455, 4.424], [-5.039, 0.003, 4.412], [-3.777, 0.888, 4.425], [-5.051, 2.643, 5.604], [-3.792, -1.759, 5.652], [-6.312, -1.754, 5.636], [-7.562, 2.664, 5.641], [-6.299, 1.766, 5.67], [-1.266, 1.792, 5.664], [-5.049, -0.879, 5.673], [-2.515, 2.685, 5.671], [-2.528, -0.891, 5.688], [-3.779, 1.772, 5.695], [-7.566, -0.862, 5.664], [-1.262, 5.36, 5.694], [-5.048, 3.549, 6.758], [-3.818, 4.427, 6.822], [-6.32, -2.685, 6.831], [-7.544, 3.572, 6.86], [-1.273, 0.877, 6.917], [-2.519, 3.621, 6.928], [-2.521, -0.012, 6.966], [-0.004, 3.592, 6.973], [-5.05, -0.041, 7.001], [-6.262, 0.894, 7.001], [-1.228, 4.493, 6.998], [-3.786, 0.851, 7.029], [-4.932, 2.81, 8.021], [-6.446, -1.843, 8.076], [-1.325, 1.825, 8.088], [-2.517, 2.722, 8.118], [-7.399, 2.754, 8.114], [-4.161, 4.97, 8.164], [-0.059, 2.624, 8.162], [-3.779, 1.887, 8.204], [-5.186, -1.065, 8.207], [-6.168, 1.936, 8.239], [-2.275, -0.781, 8.271], [-1.061, 5.493, 8.316], [-3.13, 5.465, 8.845], [-4.59, 3.859, 8.914], [-2.382, 3.373, 9.326], [-7.394, 3.498, 9.297], [-6.533, -2.525, 9.319], [-2.272, 0.05, 9.406], [-1.485, 1.253, 9.419], [-0.022, 3.122, 9.434], [-5.021, -0.625, 9.502], [-6.164, 1.571, 9.576], [-3.88, 1.574, 9.576], [-1.031, 5.154, 9.685], [-6.268, 0.104, 10.264], [-2.709, 2.283, 10.523], [-1.504, 5.592, 11.189], [-3.697, 5.578, 12.178], [-5.556, 4.16, 12.309], [-0.285, 0.183, 12.164], [-6.441, -0.749, 12.425], [-2.781, 0.973, 12.456], [-1.777, 3.589, 12.465], [-5.554, 1.808, 12.647], [-0.485, 5.53, 14.042], [-4.103, 3.748, 14.143], [-0.29, 3.162, 14.344], [-4.085, 1.299, 14.382], [-3.082, -0.874, 14.874], [-6.804, -2.584, 14.717], [-5.676, -0.094, 15.547], [-1.875, 1.746, 15.42], [-4.718, 4.86, 16.217], [-1.012, 6.673, 16.064], [-0.581, 4.281, 16.489], [-4.264, 2.408, 16.531], [-2.788, 5.444, 17.626], [-6.558, 3.585, 17.308], [-2.35, 3.089, 17.82], [-6.037, 1.163, 17.649], [-5.334, -1.053, 18.31], [-1.504, 0.852, 18.072], [-0.244, 3.371, 19.043], [-3.908, 1.441, 19.097], [-7.142, -2.508, 19.466], [-3.586, -0.818, 20.0]]}, "structure_relaxed_in_r2scan": {"lattice_angstrom": [[0.0, 7.121, 0.0], [-7.553, -3.561, 0.0], [-0.628, 1.662, 32.817]], "species": ["Pt", "Pt", "Pt", "Pt", "Si", "Si", "Pt", "Pt", "Pt", "Pt", "Si", "Si", "O", "O", "O", "O", "O", "O", "O", "O", "O", "O", "O", "O", "C", "C", "C", "C", "C", "C", "C", "C", "C", "C", "C", "C", "C", "C", "C", "C", "C", "C", "C", "C", "C", "C", "C", "C", "C", "C", "C", "C", "C", "C", "C", "C", "C", "C", "C", "C", "C", "C", "C", "C", "C", "C", "C", "C", "C", "C", "C", "C", "C", "C", "C", "C", "C", "C", "C", "C", "C", "C", "C", "C", "C", "C", "C", "C", "C", "C", "C", "C", "C", "C", "C", "C", "C", "C", "C", "C", "C", "C", "C", "C", "C", "C", "C", "C", "C", "C", "C", "C", "C", "C", "C", "C", "C", "C", "C", "C", "C", "C", "C", "C", "C", "C", "C", "C", "C", "C", "C", "C", "C", "C", "C", "C", "C", "C", "C", "C", "C", "C", "C", "C", "C", "C", "C", "C", "C", "C", "C", "C", "C", "C", "C", "C", "C", "C", "C", "C", "C", "C", "C", "C", "C", "C", "C", "C", "C", "C", "C", "C", "C", "C", "C", "C", "C", "C", "C", "C", "O", "O", "O", "O", "O", "O", "O", "O", "O", "O", "O", "O", "Si", "Si", "Si", "Pt", "Si", "Pt", "Pt", "Pt", "Pt", "Pt", "Pt", "Pt", "Si", "Si", "Pt", "Pt", "Pt", "Pt", "Si", "Si", "Pt", "Pt", "Pt", "Pt", "Si", "Si", "Pt", "Pt", "Pt", "Pt", "Si", "Si"], "cartesian_positions_angstrom": [[-5.802, 0.945, -13.11], [-2.035, 2.408, -12.727], [-4.526, 3.381, -12.037], [-0.761, 4.906, -12.116], [0.319, 2.898, -11.47], [-3.948, 1.189, -11.485], [-4.826, -1.157, -11.249], [-2.036, -0.035, -11.188], [-7.03, -3.073, -11.226], [-6.094, 1.313, -10.484], [-1.303, 0.134, -9.02], [-4.945, -1.534, -9.038], [-0.076, 6.588, -8.215], [-6.329, -2.066, -8.3], [-5.923, 1.667, -8.313], [-2.525, -0.532, -8.198], [-2.865, 2.86, -8.257], [-1.13, 1.546, -8.288], [-5.273, 2.983, -8.184], [-3.527, 1.544, -8.226], [-4.916, -0.214, -8.022], [-3.902, 4.734, -8.078], [-1.242, 4.401, -7.95], [-0.007, 3.646, -7.943], [-0.024, 6.144, -6.935], [-6.317, -1.667, -6.958], [-2.497, -0.999, -6.919], [-1.237, 1.874, -6.963], [-6.271, 1.806, -6.859], [-2.547, 2.655, -6.863], [-5.038, 2.648, -6.827], [-3.797, 5.338, -6.848], [-5.019, -0.866, -6.821], [-3.764, 1.802, -6.837], [-1.239, 5.251, -6.816], [-0.022, 2.762, -6.832], [-0.007, 0.006, -5.715], [-6.314, -2.66, -5.722], [-1.25, 0.885, -5.727], [-2.498, -0.013, -5.702], [-5.042, 3.6, -5.674], [-3.768, 0.85, -5.675], [-2.522, 3.583, -5.656], [-6.291, 0.867, -5.657], [-3.78, 4.448, -5.642], [-5.032, 0.007, -5.627], [-1.259, 4.437, -5.588], [-0.001, 3.572, -5.591], [-0.002, 6.241, -4.418], [-1.258, 1.775, -4.424], [-2.52, 2.663, -4.414], [-6.299, -1.781, -4.415], [-2.511, -0.887, -4.409], [-5.041, 2.678, -4.413], [-6.295, 1.793, -4.412], [-3.772, 1.777, -4.415], [-3.777, -1.775, -4.397], [-5.036, -0.891, -4.392], [-1.26, 5.347, -4.382], [-7.551, -0.898, -4.386], [0.0, 0.0, -3.147], [-1.259, 4.451, -3.147], [0.0, 3.561, -3.147], [-1.259, 0.89, -3.147], [-5.036, 3.561, -3.147], [-6.294, 0.89, -3.147], [-5.036, 0.0, -3.147], [-6.294, -2.67, -3.147], [-2.518, 3.561, -3.147], [-3.777, 0.89, -3.147], [-2.518, 0.0, -3.147], [-3.777, 4.451, -3.147], [-6.294, -1.78, -1.888], [0.0, 6.231, -1.888], [-6.294, 1.78, -1.888], [0.0, 2.67, -1.888], [-3.777, -1.78, -1.888], [-5.036, 2.67, -1.888], [-3.777, 1.78, -1.888], [-5.036, -0.89, -1.888], [-1.259, 5.341, -1.888], [-2.518, 2.67, -1.888], [-1.259, 1.78, -1.888], [-2.518, -0.89, -1.888], [-5.036, 0.0, -0.629], [-6.294, -2.67, -0.629], [-5.036, 3.561, -0.629], [-6.294, 0.89, -0.629], [-2.518, 0.0, -0.629], [-3.777, 4.451, -0.629], [-2.518, 3.561, -0.629], [-3.777, 0.89, -0.629], [0.0, 0.0, -0.629], [-1.259, 4.451, -0.629], [0.0, 3.561, -0.629], [-1.259, 0.89, -0.629], [-3.777, 1.78, 0.629], [-5.036, -0.89, 0.629], [-3.777, -1.78, 0.629], [-5.036, 2.67, 0.629], [-1.259, 1.78, 0.629], [-2.518, -0.89, 0.629], [-1.259, 5.341, 0.629], [-2.518, 2.67, 0.629], [-6.294, -1.78, 0.629], [-7.553, 2.67, 0.629], [-6.294, 1.78, 0.629], [-7.553, -0.89, 0.629], [-2.518, 3.561, 1.888], [-3.777, 0.89, 1.888], [-2.518, 0.0, 1.888], [-3.777, 4.451, 1.888], [0.0, 3.561, 1.888], [-1.259, 0.89, 1.888], [0.0, 0.0, 1.888], [-1.259, 4.451, 1.888], [-5.036, 0.0, 1.888], [-6.294, -2.67, 1.888], [-5.036, 3.561, 1.888], [-6.294, 0.89, 1.888], [-1.259, 5.341, 3.147], [-2.518, 2.67, 3.147], [-1.259, 1.78, 3.147], [-2.518, -0.89, 3.147], [-6.294, 1.78, 3.147], [-7.553, -0.89, 3.147], [-6.294, -1.78, 3.147], [-7.553, 2.67, 3.147], [-3.777, 1.78, 3.147], [-5.036, -0.89, 3.147], [-3.777, -1.78, 3.147], [-5.036, 2.67, 3.147], [-5.036, 3.554, 4.38], [-3.777, 4.454, 4.394], [-6.297, -2.668, 4.391], [-7.552, -3.563, 4.398], [-2.515, 0.0, 4.417], [-6.299, 0.881, 4.412], [-1.257, 0.892, 4.407], [-2.519, 3.561, 4.406], [-0.006, 3.563, 4.41], [-1.261, 4.45, 4.421], [-5.036, 0.002, 4.416], [-3.772, 0.885, 4.421], [-5.043, 2.639, 5.609], [-3.783, -1.766, 5.648], [-6.302, -1.763, 5.639], [-7.553, 2.66, 5.652], [-6.292, 1.762, 5.674], [-1.262, 1.792, 5.664], [-5.04, -0.882, 5.674], [-2.513, 2.68, 5.672], [-2.519, -0.894, 5.686], [-3.775, 1.763, 5.693], [-7.555, -0.869, 5.67], [-1.253, 5.352, 5.698], [-5.044, 3.545, 6.766], [-3.812, 4.427, 6.825], [-6.317, -2.687, 6.837], [-7.539, 3.567, 6.868], [-1.267, 0.878, 6.914], [-2.514, 3.616, 6.921], [-2.516, -0.015, 6.961], [-0.002, 3.592, 6.965], [-5.047, -0.039, 6.993], [-6.259, 0.895, 7.004], [-1.228, 4.492, 7.006], [-3.782, 0.848, 7.028], [-4.925, 2.804, 8.03], [-6.443, -1.844, 8.084], [-1.324, 1.821, 8.089], [-2.512, 2.718, 8.111], [-7.39, 2.758, 8.13], [-4.154, 4.976, 8.163], [-0.054, 2.627, 8.147], [-3.774, 1.887, 8.207], [-5.183, -1.059, 8.198], [-6.165, 1.934, 8.248], [-2.27, -0.772, 8.278], [-1.059, 5.499, 8.335], [-3.132, 5.477, 8.853], [-4.577, 3.861, 8.915], [-2.357, 3.367, 9.312], [-7.396, 3.504, 9.301], [-6.547, -2.509, 9.327], [-2.289, 0.073, 9.402], [-1.481, 1.254, 9.424], [0.004, 3.163, 9.39], [-5.03, -0.594, 9.478], [-6.159, 1.587, 9.586], [-3.878, 1.603, 9.589], [-1.029, 5.172, 9.7], [-6.269, 0.12, 10.273], [-2.726, 2.339, 10.547], [-1.567, 5.559, 11.195], [-3.81, 5.609, 12.107], [-5.654, 4.148, 12.297], [-0.404, 0.177, 12.184], [-6.525, -0.725, 12.412], [-2.869, 0.992, 12.449], [-1.83, 3.61, 12.453], [-5.595, 1.824, 12.733], [-0.538, 5.536, 14.078], [-4.133, 3.84, 14.1], [-0.348, 3.178, 14.374], [-4.027, 1.451, 14.476], [-3.122, -0.777, 14.81], [-6.85, -2.514, 14.662], [-5.701, 0.085, 15.496], [-1.86, 1.765, 15.566], [-4.87, 5.025, 16.096], [-1.11, 6.626, 16.12], [-0.573, 4.294, 16.523], [-4.236, 2.668, 16.572], [-2.906, 5.26, 17.47], [-6.65, 3.729, 17.238], [-2.189, 2.954, 17.897], [-6.045, 1.379, 17.633], [-5.339, -0.861, 18.186], [-1.624, 0.657, 18.208], [-0.149, 3.615, 19.12], [-3.968, 1.594, 19.125], [-7.17, -2.252, 19.381], [-3.465, -0.733, 19.698]]}}], "notes_on_the_results": {"notes": ["the search could add or remove atoms at the chemical potentials given, as if from a reservoir, and the interface energy includes what that gained; had the two crystals been their only source, with pure elements left over, the same cells would give 1.10 J/m², or less if those elements reacted in turn", "the learned potential has this contact's own cell up to 4% from r²SCAN's, so its choice of cells, and the strain energy that the interface energy rests on, are less sure"]}, "run_times": ["structure search with the learned potential PET-MAD, 2 runs (224 to 256 atoms): 1,606 to 1,873 s each on 16 vCPUs (AMD EPYC).", "r²SCAN relaxation in our DFT code (224 atoms): 539 s on 16 vCPUs (Intel Xeon).", "r²SCAN single point in our DFT code (224 atoms): 428 s on 16 vCPUs (AMD EPYC)."]}